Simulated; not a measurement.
{"step": "O2* → 2 O*", "covered_by": "hfac*, 2 in the cell, or 1.3 a nm²", "abbreviations": {"hfac": "hexafluoroacetylacetonate, C5HO2F6"}, "face": "Rh(111)", "about": "Part of a network of reactions for the thermal atomic layer deposition of Rh on itself. The slab was cut from the crystal at rev-vdW-DF2's lattice (a = 3.811 Å), and is 6.6 Å thick, with its lowest 50% of atoms held. In rev-vdW-DF2's tests of this slab with Cl, CO and an adatom, a finer k-mesh than the energies' moved an energy of adsorption by up to 0.01 eV (0.6%), a wider cell (where the site was the same) by 0.04 eV (2.1%), and more held layers by 0.06 eV (3.0%), where the percentages are of those energies' mean size. The clean slab has no moment in rev-vdW-DF2, but r²SCAN+rVV10 has a magnetic state that is 3 meV an atom lower, which isn't used.", "method": "Plane-wave PAW DFT in our DFT code. rev-vdW-DF2 made the structures and vibrations, from starts that learned potentials proposed, and r²SCAN+rVV10, optB88-vdW and RPBE are single points on those structures. optB88-vdW is close kin to rev-vdW-DF2, so their agreement shows little. RPBE has no dispersion, so it binds large fragments too weakly, to the slab and to each other. A star marks what is adsorbed. Energies are electronic, with no zero-point energy unless they say so. PET-MAD ran with D3 dispersion. The slab is Rh100, with its lowest 50 atoms held, in a cell of 1.57 nm² by 25 Å, with a dipole correction. Its k-mesh is 2×2 shifted for structures and 3×3 for energies, which are extrapolated from a Gaussian smearing of 0.2 eV. Each energy had a search for lower electronic states. rev-vdW-DF2's also tested for a magnet, and the other methods have spin only where it found one. In a bond or a structure the slab's atoms are marked (s) and the layer's (l), and z is from the slab's highest atom under the layer alone. Atoms count as bonded within 1.22 times the sum of their covalent radii plus 0.1 Å, and hollows of different stacking aren't told apart. Wavenumbers are with the slab held still, so by the reduced mass the stretch of a bond to one of its atoms is too low, by up to about half where that atom is much the lighter. The layer is held still too, so the stretch of a heavy atom's bond to one of its light atoms can be several times too low. The layer's copies are spectators, and whatever the equation names is added to them. Every structure has that same count, which stay whole on the slab but are arranged anew, and its energy is taken against the layer alone, as its own search arranged it, which needn't be the lowest way. What is added can squeeze the spectators into the rest of a small cell, which can cost more than on a wide face at this coverage. Only a metal atom that is added, bare or in a complex, may bond to spectators, and not if one of its ligands is their like. Any other bond to one counts as another species, and so as another step. Whether such a layer would form, or last at a process's temperature, isn't tested here. Each reactant and product is at its lowest found, in a cell of its own with the whole layer. But O2* was sought by landing the free molecule, so a lower form may lie behind a barrier. A path may pass through such a form, and the values still count from the given one.", "the_layer_alone_in_rev-vdW-DF2": {"copies_by_their_bonds": {"C to 1 Rh (×3); O to 1 Rh; O to 2 Rh": 2}}, "search": "The learned potential PET-MAD began 18 scans and 40 guesses with the bonds half made, tried tops in 112 further arrangements of the spectators, and refined the lowest. DFT tried 3 of its lowest paths, and a lower one may exist. Moves between sites, of the spectators too, are taken to be faster than the step.", "known_errors": ["Against 15 barriers of small molecules on Ru, Rh, Ir and NiAl, derived from measurements (three are those of functionals that match molecular beams, one of them RPBE), the mean absolute error was 0.41 eV (46% of the mean size) in rev-vdW-DF2, 0.50 (55%) in r²SCAN+rVV10, 0.35 (39%) in optB88-vdW and 0.16 (18%) in RPBE. On average rev-vdW-DF2 put the 7 from the gas 0.56 eV (77%) too low, the 5 splittings on the surface 0.29 eV (31%) too low and the 3 recombinations 0.28 eV (22%) too high. In rev-vdW-DF2, 29 differences between them of over 0.2 eV (0.87 on average) were 58% off, and 86% had the right sign. So rev-vdW-DF2 missed our pass mark (0.2 eV and 25%, with differences under 50% off and 85% right in sign). RPBE met it. Trends between faces are barely tested. No measured case had a halogen, a precursor or a large ligand, or was on Mo or a silicide.", "That check is of clean faces. Among spectators only two values were checked, water's binding among O on Ru and CO's barrier to burning among O on Rh (with 0.44 of a layer, against the measured 0.5), and the mean absolute error was 0.18 eV (20% of the mean size) in rev-vdW-DF2, 0.33 (37%) in r²SCAN+rVV10, 0.18 (21%) in optB88-vdW and 0.27 (30%) in RPBE. These are too few for a pass.", "A lower arrangement may exist. A fragment that is no step's reactant has seldom had such a start.", "Of 161 random states and tops on covered faces, a search twice as long from another seed found one lower by over 0.1 eV for 29 (18%), by 1.12 eV at most, and only a higher one for 25. It found one for 1 of the 2 that had none.", "In 14 random cases with no spin in the narrower cells, VASP's r²SCAN+rVV10 gave the saddles' heights over their two ends within 0.008 eV of this program's on average (1.0% of their mean size), and 0.04 eV at worst."], "outcome": "The top is a saddle that was converged on DFT's forces, with a negative curvature along its mode. DFT relaxations from its two sides gave the structures before and after it. Those could stop at 0.05 eV/Å, so either may be a shelf and no true minimum.", "top_above_the_reactants_eV": {"covered": {"rev-vdW-DF2": 0.13, "r²SCAN+rVV10": 0.21, "optB88-vdW": 0.14, "RPBE": 0.11, "range": "0.10 eV, 68% of their mean size (0.08 eV without RPBE)"}, "clean": {"rev-vdW-DF2": 0.09, "r²SCAN+rVV10": 0.15, "optB88-vdW": 0.08, "RPBE": 0.11}}, "top_above_the_free_molecule_eV": {"covered": {"rev-vdW-DF2": -1.57, "r²SCAN+rVV10": -1.51, "optB88-vdW": -1.61, "RPBE": -0.76, "range": "0.85 eV, 62% of their mean size (0.10 eV without RPBE)", "signs": "agree"}, "clean": {"rev-vdW-DF2": -1.61, "r²SCAN+rVV10": -1.56, "optB88-vdW": -1.66, "RPBE": -0.81}}, "top_above_the_products_eV": {"covered": {"rev-vdW-DF2": 2.75, "r²SCAN+rVV10": 3.01, "optB88-vdW": 2.75, "RPBE": 2.54, "range": "0.47 eV, 17% of their mean size (0.26 eV without RPBE)"}, "clean": {"rev-vdW-DF2": 2.81, "r²SCAN+rVV10": 3.08, "optB88-vdW": 2.8, "RPBE": 2.69}}, "reaction_energy_eV": {"covered": {"rev-vdW-DF2": -2.62, "r²SCAN+rVV10": -2.8, "optB88-vdW": -2.61, "RPBE": -2.43, "range": "0.37 eV, 14% of their mean size (0.19 eV without RPBE)", "signs": "agree"}, "clean": {"rev-vdW-DF2": -2.72, "r²SCAN+rVV10": -2.93, "optB88-vdW": -2.72, "RPBE": -2.58}}, "rise_of_the_top_from_the_clean_face_eV": {"rev-vdW-DF2": 0.04, "r²SCAN+rVV10": 0.06, "optB88-vdW": 0.04, "RPBE": 0.05, "range": "0.02 eV, of values near zero (0.02 eV without RPBE)", "signs": "agree"}, "rates": {"about": "By transition-state theory, at kT/h over the highest in free energy of the top and the two sides, with no tunnelling, diffusion or count of equivalent paths. Where two fragments meet, a constant is per site, and is to be multiplied by both coverages. The adsorbate's atoms vibrate harmonically on a rigid slab, with imaginary modes and those under 50 cm⁻¹ raised to that, which understates the entropy of what is loosely bound. They leave out the layer's own vibrations and the entropy of its arrangements.", "°C": [200, 300, 400], "forward": {"rev-vdW-DF2_zero_point_change_to_the_top_eV": -0.03, "rev-vdW-DF2_prefactor_over_the_top_at_300_°C_per_s": "7.1e+12", "log10_rate_constant_per_s": {"rev-vdW-DF2": [11.7, 11.9, 12.1], "r²SCAN+rVV10": [10.9, 11.2, 11.5], "optB88-vdW": [11.6, 11.9, 12.0], "RPBE": [12.0, 12.2, 12.3], "range": [1.1, 1.0, 0.8], "range_without_RPBE": [0.8, 0.7, 0.6]}}, "backward": {"rev-vdW-DF2_zero_point_change_to_the_top_eV": -0.04, "rev-vdW-DF2_prefactor_over_the_top_at_300_°C_per_s": "1.9e+13", "log10_rate_constant_per_s": {"rev-vdW-DF2": [-15.7, -10.6, -7.0], "r²SCAN+rVV10": [-18.4, -12.8, -8.9], "optB88-vdW": [-15.7, -10.6, -7.0], "RPBE": [-13.4, -8.7, -5.4], "range": [5.0, 4.1, 3.5], "range_without_RPBE": [2.7, 2.2, 1.9]}}, "from_the_gas": {"about": "Of an ideal gas that is trapped at every collision, and then either leaves or takes this step, on 15 sites a nm². It assumes a free way to where the path begins, which may be a ready hole in the layer, so the real chance may be orders of magnitude lower.", "collisions_per_site_and_s_at_10_Pa": [14000.0, 13000.0, 12000.0], "log10_chance_per_collision_if_the_way_in_is_free": {"rev-vdW-DF2": [0.0, 0.0, 0.0], "r²SCAN+rVV10": [0.0, 0.0, 0.0], "optB88-vdW": [0.0, 0.0, 0.0], "RPBE": [0.0, 0.0, 0.0], "range": [0.0, 0.0, 0.0], "range_without_RPBE": [0.0, 0.0, 0.0]}}}, "in_rev-vdW-DF2": {"apart": {"O2*": "O to 1 Rh; O to 2 Rh", "O*": "O to 3 Rh"}, "along_the_path": {"before": {"eV_against_the_top_on_the_structures_mesh": -0.1, "parting_O1–O2_Å": 1.43, "bonded": "O to 1 Rh; O to 2 Rh"}, "top": {"eV_against_the_top_on_the_structures_mesh": 0.0, "parting_O1–O2_Å": 1.68, "bonded": "O to 1 Rh; O to 2 Rh"}, "after": {"eV_against_the_top_on_the_structures_mesh": -2.31, "parting_O1–O2_Å": 4.1, "bonded": "O to 3 Rh (×2)"}}, "at_the_top": {"bonds_to_the_slab_Å": {"O1–Rh(s)": [1.86], "O2–Rh(s)": [2.01, 2.02]}, "bader_charge_e": -0.86, "bader_charges_e": {"O1": -0.4, "O2": -0.46}, "work_function_eV": {"the_layer_alone": 5.93, "with_it": 6.04}, "wavenumbers_cm-1": "398i 146 242 281 482 564", "to_the_nearest_spectators_Å": ["O2–O(l) 3.14", "O1–O(l) 3.79"], "structure_Å": "O1 0.00 0.00 1.61; O2 -0.01 -1.65 1.34; Rh(s) 0.00 0.62 -0.14; Rh(s) -1.35 -1.78 -0.15; Rh(s) 1.29 -1.75 -0.21; O(l) 1.46 -4.42 1.47; O(l) 3.73 -0.66 1.52"}}, "notes": ["Some of the clean face's values are from a cell of another width."], "doubts": ["The barrier to getting through the layer from the gas has no estimate here, and may be what limits this step.", "Some of these results are doubtful; see the notes after them."], "notes_on_the_results": {"doubts": ["In rev-vdW-DF2 1 of 3 starts of O2* on the clean face didn't stay as they were. The lowest of those became 2 O*, 2.59 eV below the given state, which may be short-lived."]}, "run_times": ["a search for a fragment's layers with the learned potential PET-MAD (184 atoms): 4,902 s on 16 vCPUs (AMD EPYC).", "anneals by molecular dynamics, and relaxations with a learned potential, and not DFT (128 atoms): 99 s on one shared H100.", "relaxations with a learned potential, and not DFT (128 atoms): 2 s on one shared H100.", "rev-vdW-DF2 relaxation of a slab in our DFT code, 4 runs (128 atoms): 282 to 428 s each on 16 vCPUs (AMD EPYC).", "rev-vdW-DF2 single point on a slab in our DFT code, with a search for lower electronic states, 4 runs (128 to 130 atoms): 104 to 2,424 s each on 16 vCPUs (AMD EPYC, Intel Xeon).", "a search for a fragment's poses with the learned potential PET-MAD (102 atoms): 197 s on 16 vCPUs (AMD EPYC).", "a search for a step's saddles with the learned potential PET-MAD, 2 runs (102 to 130 atoms): 371 to 1,370 s each on 16 vCPUs (AMD EPYC).", "a search for a fragment's poses among spectators with the learned potential PET-MAD (130 atoms): 317 s on 16 vCPUs (AMD EPYC).", "rev-vdW-DF2 search for a saddle and its ends in our DFT code, with the learned potential PET-MAD choosing the steps (130 atoms): 3,389 s on 16 vCPUs (Intel Xeon).", "r²SCAN+rVV10 single point on a slab in our DFT code, with a search for lower electronic states, 2 runs (128 to 130 atoms): 537 to 762 s each on 16 vCPUs (AMD EPYC, Intel Xeon).", "optB88-vdW single point on a slab in our DFT code, with a search for lower electronic states, 2 runs (128 to 130 atoms): 145 to 548 s each on 16 vCPUs (AMD EPYC, Intel Xeon).", "RPBE single point on a slab in our DFT code, with a search for lower electronic states, 2 runs (128 to 130 atoms): 91 to 93 s each on 16 vCPUs (AMD EPYC).", "rev-vdW-DF2 force constants of an adsorbate by finite differences in our DFT code (130 atoms): 600 s on 16 vCPUs (Intel Xeon)."]}